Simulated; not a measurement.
{"formula": "ZnF2", "space_group": "P4_2/mnm", "property": "the optical frequencies, with the atoms that move in each", "method": {"name": "lattice dynamics at Γ, starting from the crystal as relaxed in revPBE", "program": "our DFT code", "run_in": "revPBE", "as_run": ["Our DFT code calculated the vibrations at Γ by perturbation theory in revPBE, for the relaxed crystal."], "in_general": "The harmonic frequencies at the zone centre of the primitive cell are calculated in the ground state's own method and magnetic order, for a metal or an insulator. They leave out the longitudinal shift, anharmonicity and the rest of the zone, so they can't show that a crystal is stable. Against 15 or more crystals' measurements, r²SCAN's and HSE06's highest frequency was typically 2 or 3% off, more if soft. Our DFT code gives the force constants, or VASP the forces on displaced atoms, from which our own scripts take them. The scripts impose the crystal's symmetry and the acoustic sum rule, and find the modes."}, "notes": ["Our DFT code calculated the vibrations at Γ by perturbation theory in revPBE, for the relaxed crystal."], "values": {"lowest_optical_vibration_at_Γ_in_cm⁻¹": 79, "highest_vibration_at_Γ_without_the_longitudinal_shift_in_cm⁻¹": 460}, "structure": {"cell": {"a": 4.875, "c": 3.196}, "sites": [["Zn", "2a", 0, 0, 0], ["F", "4f", 0.3055, 0.3055, 0]], "relaxed_in": "revPBE", "starting_structure": "a measured one from the Crystallography Open Database"}, "notes_on_the_results": {"notes": ["Optical vibrations at Γ in cm⁻¹, each with the element that has the largest share of its kinetic energy: 79 (100% F), 113 (86% Zn), 159 (×2, 71% F), 208 (×2, 100% F), 210 (×2, 95% Zn), 239 (100% F), 260 (63% F), 288 (100% F), 316 (86% F), 323 (×2, 87% F), 460 (100% F). In a polar crystal these are the transverse frequencies.", "Each element's frequency in cm⁻¹, if one of its atoms moved in every primitive cell, all in step, with the other atoms held, as a root mean square over sites and directions: Zn 171 and F 258. That leaves out the forces between an atom and its own copies, the nearest 3.2 Å away, so an atom that moved alone could be far faster. The root mean square of all the frequencies at Γ, with the three acoustic ones as zero, is 232 cm⁻¹."]}, "run_times": {"this_calculation": ["Our DFT code, revPBE DFPT Γ-point phonons with their ground state (6 atoms, 175 k-points): 12 s on 4 vCPUs (Intel Xeon)."]}}